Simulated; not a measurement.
{"formula": "Y2Ti2O7", "space_group": "Fd-3m", "property": "a first look at the phonon spectrum and its stability", "method": {"name": "harmonic phonons in a learned potential, starting from the crystal as relaxed in r²SCAN", "program": "the learned potential PET-MAD", "settings": {"potential": "PET-MAD"}, "run_in": "PET-MAD", "by_quantity": ["highest phonon at Γ without LO–TO splitting: PET-MAD, harmonic, on a structure that the potential relaxed and DFT didn't"], "in_general": "The potential, and not DFT, relaxes the crystal. Force constants come from moving each atom in a supercell. A potential has no electric fields or spins, so the LO–TO splitting is missing. In PET-MAD, 14 of 217 non-magnetic crystals known at room temperature have imaginary modes, and nine in ten of the stable ones' entropies lie within 8% of measured ones (CRC Handbook; Robie and Hemingway, 1995). The potential gives the forces, and no DFT is run. Our own scripts relax the crystal, and find the force constants and frequencies at the calculated wavevectors. phonopy interpolates, and the scripts sum over its modes.", "caveats": ["Dispersion: every mode's frequency in cm⁻¹ along three lines from Γ, in the reciprocal axes of the conventional cell, up to the wave that doubles the primitive cell. A point with * is interpolated. A mode with * that lies below the lowest calculated one may be the interpolation's own error."]}, "notes": ["Harmonic phonons in the learned potential PET-MAD, which learned r²SCAN, from moving each atom in a supercell at least 14 Å across. The potential itself relaxed the crystal, to 11.72 Å³ per atom, and every value here is for that structure, which DFT didn't relax. The potential has no electric fields, so a polar insulator's LO–TO splitting is missing, and the top of its spectrum may be too low.", "Dispersion: every mode's frequency in cm⁻¹ along three lines from Γ, in the reciprocal axes of the conventional cell, up to the wave that doubles the primitive cell. A point with * is interpolated. A mode with * that lies below the lowest calculated one may be the interpolation's own error."], "caution": "Some of these results are doubtful; see the notes after them.", "structure": {"origin_choice": 2, "cell": {"a": 10.095}, "sites": [["Y", "16c", 0, 0, 0], ["Ti", "16d", 0.5, 0.5, 0.5], ["O", "8a", 0.125, 0.125, 0.125], ["O", "48f", 0.4204, 0.125, 0.125]], "relaxed_in": "r²SCAN", "starting_structure": "a measured one from the Crystallography Open Database"}, "values": {"has_no_imaginary_phonon_by_a_learned_potential": false, "lowest_optical_phonon_at_Γ_(negative_if_imaginary)_by_a_learned_potential_in_cm⁻¹": -29, "highest_phonon_at_Γ_without_the_LO_shift_by_a_learned_potential_in_cm⁻¹": 765, "lowest_phonon_among_the_waves_that_double_the_cell_(negative_if_imaginary)_by_a_learned_potential_in_cm⁻¹": -30, "most_imaginary_phonon_(negative_or_0_if_there_is_none)_by_a_learned_potential_in_cm⁻¹": -30, "top_of_the_phonon_spectrum_by_a_learned_potential_in_cm⁻¹": 793, "mean_phonon_frequency_by_a_learned_potential_in_cm⁻¹": null, "ratio_of_the_lowest_phonon_gap's_upper_edge_to_its_lower_(1_if_there_is_no_gap)_by_a_learned_potential": null, "zero-point_energy_by_a_learned_potential_in_meV_per_atom": null, "vibrational_entropy_at_298_K_by_a_learned_potential_in_J/(K·mol_of_atoms)": null, "harmonic_heat_capacity_at_298_K_by_a_learned_potential_in_J/(K·mol_of_atoms)": null}, "notes_on_the_results": {"notes": ["Stability: there are imaginary modes at 3 of the 3 wavevectors that were calculated. The lowest mode is 30i cm⁻¹ at L. It has 100% of its kinetic energy on Ti, and moves the atoms mostly across the wavevector. Ti moves furthest. So in this potential the crystal would distort at 0 K. A potential can invent such a mode, and only DFT can settle it. The interpolation between the waves goes down to 41i cm⁻¹, which may be its own error.", "At Γ the optical modes are at 29i (×3), 41 (×3), 50 (×3), 101 (×2), 127 (×3), 179 (×2), 191 (×3), 250 (×3), 260 (×3), 296, 302 (×3), 305 (×3), 320 (×2), 358 (×3), 392, 416, 445 (×3), 448 (×3), 480 (×2), 506, 536 (×3), 547 (×3), 577 (×3), 580 (×3) and 765 (×3) cm⁻¹. The whole spectrum's top is 793 cm⁻¹.", "On the zone's boundary, where a wave doubles the cell, the lowest mode at each point is 30i cm⁻¹ at L and 17i cm⁻¹ at X.", "The following don't count as values, since they need every mode to be real. With every imaginary mode, which is 0.8% of all, taken as a real one of the same size, the sums over the zone give a mean frequency of 341 cm⁻¹, a zero-point energy of 63.4 meV per atom, and at 298 K an entropy of 21.2 and a heat capacity of 19.4 J/(K·mol of atoms).", "Along (ζ, 0, 0), ζ = 0: 29i (×3), 0 (×3), 41 (×3), 50 (×3), 101 (×2), 127 (×3), 179 (×2), 191 (×3), 250 (×3), 260 (×3), 296, 302 (×3), 305 (×3), 320 (×2), 358 (×3), 392, 416, 445 (×3), 448 (×3), 480 (×2), 506, 536 (×3), 547 (×3), 577 (×3), 580 (×3), 765 (×3); ζ = 1/2*: 1i (×2), 53, 53 (×2), 67 (×2), 97, 111, 120, 147 (×2), 149, 158, 161 (×2), 179, 186 (×2), 189, 193, 229 (×2), 244, 256 (×2), 259, 279, 288, 294, 305 (×2), 326, 327, 333 (×2), 343 (×2), 347, 368, 400, 433, 436 (×2), 438, 442, 449 (×2), 465, 467, 491 (×2), 526, 548, 556 (×2), 569, 585 (×2), 591, 592 (×2), 602, 774, 777 (×2); ζ = 1: 17i (×2), 61 (×2), 77 (×2), 91 (×2), 138 (×2), 139 (×2), 169 (×2), 198 (×2), 202 (×2), 212 (×2), 232 (×2), 234 (×2), 271 (×2), 283 (×2), 285 (×2), 312 (×2), 324 (×2), 347 (×2), 355 (×2), 369 (×2), 383 (×2), 419 (×2), 419 (×2), 428 (×2), 476 (×2), 476 (×2), 554 (×2), 557 (×2), 587 (×2), 592 (×2), 602 (×2), 732 (×2), 781 (×2).", "Along (ζ, ζ, 0), ζ = 0: as above; ζ = 1/2*: 41i, 48, 56, 76, 78, 80, 81, 93, 114, 146, 149, 152, 158, 171, 172, 181, 184, 197, 201, 201, 202, 236, 238, 240, 247, 262, 264, 272, 286, 303, 305, 306, 311, 323, 335, 347, 352, 363, 363, 365, 393, 401, 402, 423, 431, 449, 450, 458, 468, 474, 474, 479, 545, 560, 560, 570, 574, 578, 578, 596, 596, 610, 665, 772, 779, 787; ζ = 1: 17i (×2), 61 (×2), 77 (×2), 91 (×2), 138 (×2), 139 (×2), 169 (×2), 198 (×2), 202 (×2), 212 (×2), 232 (×2), 234 (×2), 271 (×2), 283 (×2), 285 (×2), 312 (×2), 324 (×2), 347 (×2), 355 (×2), 369 (×2), 383 (×2), 419 (×2), 419 (×2), 428 (×2), 476 (×2), 476 (×2), 554 (×2), 557 (×2), 587 (×2), 592 (×2), 602 (×2), 732 (×2), 781 (×2).", "Along (ζ, ζ, ζ), ζ = 0: as above; ζ = 1/4*: 34i, 12 (×2), 51, 61 (×2), 72 (×2), 99 (×2), 102, 144 (×2), 146, 159 (×2), 177 (×2), 188 (×2), 197, 224 (×2), 236, 253, 264, 276 (×2), 287 (×2), 288, 314 (×2), 319, 328, 343 (×2), 351 (×2), 375, 400, 430 (×2), 436, 446 (×2), 449, 457, 464 (×2), 503 (×2), 521, 538, 561, 561 (×2), 578, 580 (×2), 589 (×2), 617, 770 (×2), 788; ζ = 7/24*: 34i, 11 (×2), 50, 65 (×2), 77 (×2), 100 (×2), 111, 148 (×2), 160, 169 (×2), 187 (×2), 188 (×2), 203, 220 (×2), 231, 255, 263, 275 (×2), 289 (×2), 289, 314 (×2), 322, 331, 344 (×2), 356 (×2), 370, 398, 424 (×2), 434, 443 (×2), 455, 462 (×2), 466, 496 (×2), 538, 541, 563 (×2), 567, 578, 579 (×2), 591 (×2), 628, 770 (×2), 792; ζ = 1/2: 30i, 19 (×2), 47, 75 (×2), 89 (×2), 106 (×2), 133, 153 (×2), 174 (×2), 196 (×2), 200, 200 (×2), 218, 226, 235 (×2), 236, 270, 279 (×2), 287, 290 (×2), 313 (×2), 330, 338, 352 (×2), 356, 379 (×2), 394 (×2), 399, 422, 429 (×2), 462, 468 (×2), 474 (×2), 476, 539, 568, 573 (×2), 575 (×2), 577, 594 (×2), 607, 708, 772 (×2), 782."], "on_the_method": {"caveats": ["Stability: there are imaginary modes at 3 of the 3 wavevectors that were calculated.", "Ti moves furthest. So in this potential the crystal would distort at 0 K. A potential can invent such a mode, and only DFT can settle it. The interpolation between the waves goes down to 41i cm⁻¹, which may be its own error.", "The following don't count as values, since they need every mode to be real. With every imaginary mode, which is 0.8% of all, taken as a real one of the same size, the sums over the zone give a mean frequency of 341 cm⁻¹, a zero-point energy of 63.4 meV per atom, and at 298 K an entropy of 21.2 and a heat capacity of 19.4 J/(K·mol of atoms)."]}}, "run_times": {"this_calculation": ["The learned potential PET-MAD, relaxation, and finite-displacement phonons in a supercell (176 atoms, 132 displacements): 1.7 min on 4 vCPUs (AMD EPYC).", "phonopy, phonon spectrum and thermal properties from given force constants (22 atoms): 2 s on 4 vCPUs (AMD EPYC).", "phonopy, phonon dispersion from given force constants (22 atoms): 1 s on 4 vCPUs (AMD EPYC).", "Together these used 7.1 vCPU-minutes."]}}